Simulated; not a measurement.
{"formula": "LiAg3O2", "space_group": "Ibam", "property": "lattice thermal conductivity", "of": {"temperature_K": 600}, "method": {"name": "the phonons' Boltzmann equation with three-phonon, four-phonon and isotope scattering, and wave-like tunnelling between branches, on forces from r²SCAN", "program": "The DFT code, phono3py 4.13 and FourPhonon 1.3, with our own scripts for the force constants", "known_error": "In our tests near 300 K, some in PBEsol, crystals that were too anharmonic for this method or had imaginary modes came out at 0.3 to 4 times the measured value."}, "notes": ["An element's sites are numbered in the order in which the structure lists them.", "Wavevectors q are in the reciprocal axes of the conventional cell. After ≡ comes the shortest equivalent one.", "The remaining notes are on the crystal's structure and ground state.", "r²SCAN puts Cu's and Ag's filled d levels too high, so such a compound's gap is typically 0.8 to 1.5 eV too narrow, and can close."], "caution": "Some of these results are doubtful; see the notes after them.", "values": {"conductivity_W_per_m_K": null}, "structure": {"cell": {"a": 5.963, "b": 9.948, "c": 5.657}, "sites": [["Li", "4a", 0, 0, 0.25], ["Ag", "4d", 0.5, 0, 0], ["Ag", "8e", 0.25, 0.25, 0.25], ["O", "8j", 0.1808, 0.0959, 0]], "relaxed_in": "r²SCAN", "starting_structure": "a measured one from the Crystallography Open Database"}, "ground_state": {"method": "r²SCAN", "program": "dft", "energy_above_hull_meV_per_atom": 0, "magnetic_order": "none"}, "notes_on_the_results": {"notes": ["The conductivity isn't settled, since in displacements as large as thermal motion's at 600 K the cubic forces are 34.5% of the harmonic ones, and we trust force constants of the lattice at rest only up to 30%. The fitted force constants give no imaginary phonon.", "Its phonons' widths are on average 10.4% of their frequencies, where we trust this perturbation theory only up to 8%. Without four-phonon scattering, whose calculated rates are unsure once they are so high, the mean width would be 6.6%. The solution itself came to 1.26 W/(m K), as a mean over directions. That and the figures below may be far off, and count as no values. In our tests, crystals that were too anharmonic mostly came out at 0.4 to 0.9 times their measured conductivities, but CuI at 4 times. The force constants were fitted to the forces in 118 randomly displaced supercells, with Born charges found by perturbation theory with r²SCAN.", "By direction, the solution came to 0.89 W/(m K) along a, 0.92 along b and 1.96 along c.", "The heat capacity is 2.85 MJ/(m³ K). In displacements as large as classical thermal motion's, the cubic forces are 34% of the harmonic ones. The strongest bonds set that figure, which says little of a loosely held atom. Over all the modes, most of which carry little heat, the phonons' widths are on average 10.4% of their frequencies, and would be 6.6% without four-phonon scattering. Four-phonon collisions make 34% of the scattering of those that carry the heat.", "Half of the heat is carried by phonons below 55 cm⁻¹, and nine tenths below 276, in a spectrum that reaches 531 and whose widest gap runs from 166 to 217. Half is carried by free paths of over 2.7 nm, in modes that hold 3.3% of the heat capacity. Half is carried by phonons that are faster than 1.6 km/s, and half by those that live longer than 1.7 ps. These medians follow whichever modes still carry the heat, so more scattering can raise them. Those figures are of the mean over directions. In the worst one, half of the heat is carried by modes that hold 1.1% of the heat capacity, and the carriers' velocities have a median component that way of 1.1 km/s, and their lifetimes a median of 2.2 ps. In the best, those are 3.4%, 1.6 km/s and 1.2 ps.", "By frequency, in steps of 50 cm⁻¹ from zero, the shares of the heat are 48, 27, 13, 1, 1, 2 and 4%, with 4% above 350. By branch, counted from the lowest at each wavevector, the first 6 carry 18, 18, 15, 3, 4 and 4%, and the other 30 together 39%.", "These are the 8 modes with the largest shares of the heat on this mesh of 810 wavevectors, each with its number of equivalent wavevectors, its frequency, speed and lifetime, and their joint share: branch 3 at q = (0, 1/5, 0), ×2, 25 cm⁻¹, 3.6 km/s, 13 ps, 2.4%; branch 3 at q = (0, 0, 1/9), ×2, 30 cm⁻¹, 4.5 km/s, 6.6 ps, 1.9%; branch 3 at q = (1/9, 0, 1/9), ×4, 34 cm⁻¹, 3.8 km/s, 5.0 ps, 1.6%; branch 3 at q = (1/9, 1/5, 0), ×4, 34 cm⁻¹, 3.4 km/s, 5.5 ps, 1.4%; branch 2 at q = (0, 1/5, 1/9), ×4, 20 cm⁻¹, 2.1 km/s, 13 ps, 1.3%; branch 2 at q = (1/9, 1/5, 1/9), ×8, 25 cm⁻¹, 2.2 km/s, 5.8 ps, 1.2%; branch 3 at q = (1/9, 0, 0), ×2, 24 cm⁻¹, 3.7 km/s, 6.9 ps, 1.2%; branch 3 at q = (1/9, 1/5, 1/9), ×8, 41 cm⁻¹, 3.1 km/s, 2.8 ps, 1.1%. The modes nearest Γ also stand for the longer waves that the mesh misses, so their shares, and those of the lowest frequencies, depend on the mesh. The four-phonon rates are sampled at random, so the lifetime and share of a mode that is scattered mostly that way can be far off.", "It would be 55% higher without four-phonon scattering, the same with one isotope of each element, and 3% lower by relaxation times, which treat every collision as resisting the flow. Tunnelling between modes gives 31% of it, or 0.39 W/(m K), which is left out of the shares of the heat above. Our own correction for the longest sound waves, which phono3py's mesh samples poorly, gives 6% of the conductivity. In grains of 100 nm, whose walls scatter every phonon, it is 1.19 W/(m K), or 94% as much. That includes 0.40 W/(m K) of tunnelling, which was calculated again with the walls' scattering added to the modes' widths. Of the heat in those grains, tunnelling aside, half is carried below 59 cm⁻¹ and nine tenths below 280, and the lowest three branches carry 47%. With tunnelling, the conductivity within such a grain is 0.84 W/(m K) along a, 0.85 along b and 1.88 along c. Tunnelling isn't calculated again for the mean values without four-phonon scattering and with one isotope of each element, but is held at 0.39 W/(m K).", "By the fitted force constants, the lowest optical mode at Γ is 47 cm⁻¹, with 100% of its kinetic energy on Ag (95% on Ag2); and the lowest mode of the waves that double the cell, at the zone-boundary point q = (0, 0, 1) ≡ (0, 1, 0), is 36 cm⁻¹, moving the atoms mostly along c, with 96% of its kinetic energy on Ag (96% on Ag2). Under 40 cm⁻¹ the fit can be off by tens of cm⁻¹, and can hide a weak instability. A mode can be low because its atoms are heavy, so these shares needn't show which atom is held most loosely.", "At 600 K its phonons are strongly damped. Heat then also shifts their frequencies, which is left out, and can change the value by a third or more.", "A separate calculation of its harmonic spectrum, by frozen waves, found no imaginary mode at its own wavevectors."]}, "run_times": {"this_property": ["Drawing of randomly displaced supercells: 1 s on 4 vCPUs (AMD EPYC).", "r²SCAN single point, 102 runs: from 7 s (48 atoms, 12 k-points) to 25 s (60 atoms, 16 k-points) on 16 vCPUs (AMD EPYC), summing to 23 min.", "r²SCAN single point, 20 runs: from 19 s (36 atoms, 12 k-points) to 36 s (48 atoms, 2×2×2 k-mesh) on 4 vCPUs (AMD EPYC), summing to 8.2 min.", "r²SCAN DFPT permittivity and Born charges with their ground state (12 atoms, 128 k-points, further k-points of its own for the field's response): 47 s on 16 vCPUs (AMD EPYC).", "phono3py and FourPhonon, phonon Boltzmann transport with three-phonon scattering and randomly sampled four-phonon processes, after a fit of force constants to given forces (12 atoms, 810 three-phonon q-points): 3.8 min on 16 vCPUs (AMD EPYC).", "Together these used 7.9 vCPU-hours."]}}